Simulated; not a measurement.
{"series": "AlH(CH3)Br* → AlHBr* + CH3*, on the clean faces of conductors", "what_changes": "the face", "about": "These values are gathered from the members' own records, and the series may have further members that aren't given here. A pair of members is compared in the methods that have both. The methods disagree on it if two put it in opposite orders, each by more than any stated margin, and it's otherwise too close to tell if one is within that margin. Signs are counted likewise. A percentage is null where the mean size is within the margin. Agreement between methods doesn't show that they're right.", "quantities": [{"quantity": "the reaction's energy, in eV", "methods_and_checks": ["Plane-wave PAW DFT. rev-vdW-DF2 made the structures and vibrations, from starts that learned potentials proposed, and r²SCAN+rVV10, optB88-vdW and RPBE are single points on those structures. optB88-vdW is close kin to rev-vdW-DF2, so their agreement shows little, and RPBE has no dispersion, so it binds large fragments too weakly. A star marks what is adsorbed. Each fragment is alone in its cell on a clean face, where a film that grows is crowded and rough. Energies are electronic, with no zero-point energy unless they say so. Against 9 binding energies of H, O and small molecules on Ru, Rh and Ir, derived from measurements, the mean absolute error was 0.33 eV (29% of the mean size) in rev-vdW-DF2, 0.49 (43%) in r²SCAN+rVV10, 0.33 (29%) in optB88-vdW and 0.29 (25%) in RPBE. In rev-vdW-DF2, all of them were too strong. RPBE's error is mostly that of NH₃ and two alkanes, which it binds too weakly or not at all. In rev-vdW-DF2, 7 differences between them of over 0.2 eV (0.61 on average) were 25% off, and 100% had the right sign. So rev-vdW-DF2 missed our pass mark (0.2 eV and 25%, with differences under 50% off and 85% right in sign). Trends between faces are barely tested. No measured case had a halogen, a precursor or a large ligand, or was on Mo or a compound. In all 26 whole reactions that were checked against tabulated enthalpies (of metal halides, carbonyls and RuO₄), all four methods put the way from the gaseous precursor to the film too far uphill, by a mean 1.6 to 1.9 eV a molecule (47% to 57% of the mean size). Their spread doesn't show this error, and how it's shared among the steps is unknown."], "members": [{"member": "Al₃Sc(111)", "rev-vdW-DF2": 0.13, "r²SCAN+rVV10": 0.14, "optB88-vdW": 0.14, "RPBE": 0.17}, {"member": "Al₃Ta(110)", "rev-vdW-DF2": 0.7, "r²SCAN+rVV10": 0.79, "optB88-vdW": 0.69, "RPBE": 0.58}, {"member": "Al₃Ti(110)", "rev-vdW-DF2": 0.45, "r²SCAN+rVV10": 0.5, "optB88-vdW": 0.44, "RPBE": 0.34}, {"member": "γ-TiAl(110)", "rev-vdW-DF2": 0.39, "r²SCAN+rVV10": 0.44, "optB88-vdW": 0.38, "RPBE": 0.29}], "agreement": {"margin": 0.05, "all methods but RPBE": {"on_each_member's_sign": {"agree": 4, "disagree": 0}, "on_each_pair's_order": {"agree": 6, "disagree": 0}}, "all methods": {"on_each_member's_sign": {"agree": 4, "disagree": 0}, "on_each_pair's_order": {"agree": 5, "disagree": 0, "too_close_to_tell": 1}}, "r²SCAN+rVV10 against rev-vdW-DF2": {"on_each_member's_sign": {"agree": 4, "disagree": 0}, "on_each_pair's_order": {"agree": 6, "disagree": 0}, "mean_difference": 0.05, "mean_absolute_difference_as_percent_of_the_mean_size": 12.0, "mean_absolute_difference_in_changes_between_members_as_percent_of_their_mean_size": 13.6}, "optB88-vdW against rev-vdW-DF2": {"on_each_member's_sign": {"agree": 4, "disagree": 0}, "on_each_pair's_order": {"agree": 6, "disagree": 0}, "mean_difference": -0.005, "mean_absolute_difference_as_percent_of_the_mean_size": 2.4, "mean_absolute_difference_in_changes_between_members_as_percent_of_their_mean_size": 3.4}, "RPBE against rev-vdW-DF2": {"on_each_member's_sign": {"agree": 4, "disagree": 0}, "on_each_pair's_order": {"agree": 5, "disagree": 0, "too_close_to_tell": 1}, "mean_difference": -0.0725, "mean_absolute_difference_as_percent_of_the_mean_size": 22.2, "mean_absolute_difference_in_changes_between_members_as_percent_of_their_mean_size": 27.7}}}, {"quantity": "the barrier, as the rise from the reactants to the highest of them, the top and the products, in eV", "methods_and_checks": ["Plane-wave PAW DFT. rev-vdW-DF2 made the structures and vibrations, from starts that learned potentials proposed, and r²SCAN+rVV10, optB88-vdW and RPBE are single points on those structures. optB88-vdW is close kin to rev-vdW-DF2, so their agreement shows little, and RPBE has no dispersion, so it binds large fragments too weakly. A star marks what is adsorbed. Each fragment is alone in its cell on a clean face, where a film that grows is crowded and rough. Energies are electronic, with no zero-point energy unless they say so. Against 15 barriers of small molecules on Ru, Rh, Ir and NiAl, derived from measurements (three are those of functionals that match molecular beams, one of them RPBE), the mean absolute error was 0.41 eV (46% of the mean size) in rev-vdW-DF2, 0.50 (55%) in r²SCAN+rVV10, 0.35 (39%) in optB88-vdW and 0.16 (18%) in RPBE. On average rev-vdW-DF2 put the 7 from the gas 0.56 eV (77%) too low, the 5 splittings on the surface 0.29 eV (31%) too low and the 3 recombinations 0.28 eV (22%) too high. In rev-vdW-DF2, 29 differences between them of over 0.2 eV (0.87 on average) were 58% off, and 86% had the right sign. So rev-vdW-DF2 missed our pass mark (0.2 eV and 25%, with differences under 50% off and 85% right in sign). RPBE met it. Trends between faces are barely tested. No measured case had a halogen, a precursor or a large ligand, or was on Mo or a silicide. In all 26 whole reactions that were checked against tabulated enthalpies (of metal halides, carbonyls and RuO₄), all four methods put the way from the gaseous precursor to the film too far uphill, by a mean 1.6 to 1.9 eV a molecule (47% to 57% of the mean size). Their spread doesn't show this error, and how it's shared among the steps is unknown."], "members": [{"member": "Al₃Sc(111)", "rev-vdW-DF2": 0.78, "r²SCAN+rVV10": 0.84, "optB88-vdW": 0.77, "RPBE": 0.76}, {"member": "Al₃Ta(110)", "rev-vdW-DF2": 0.7, "r²SCAN+rVV10": 0.79, "optB88-vdW": 0.69, "RPBE": 0.58}, {"member": "Al₃Ti(110)", "note": "The saddle's mode hardly changes the reacting Al–C distance, so it's mainly another motion, such as a turn, a slide or an approach to the slab.", "rev-vdW-DF2": 0.49, "r²SCAN+rVV10": 0.5, "optB88-vdW": 0.52, "RPBE": 0.55}, {"member": "γ-TiAl(110)", "rev-vdW-DF2": 0.41, "r²SCAN+rVV10": 0.44, "optB88-vdW": 0.41, "RPBE": 0.42}], "agreement": {"margin": 0.05, "all methods but RPBE": {"on_each_member's_sign": {"agree": 4, "disagree": 0}, "on_each_pair's_order": {"agree": 5, "disagree": 0, "too_close_to_tell": 1}}, "all methods": {"on_each_member's_sign": {"agree": 4, "disagree": 0}, "on_each_pair's_order": {"agree": 4, "disagree": 0, "too_close_to_tell": 2}}, "r²SCAN+rVV10 against rev-vdW-DF2": {"on_each_member's_sign": {"agree": 4, "disagree": 0}, "on_each_pair's_order": {"agree": 5, "disagree": 0, "too_close_to_tell": 1}, "mean_difference": 0.0475, "mean_absolute_difference_as_percent_of_the_mean_size": 8.0, "mean_absolute_difference_in_changes_between_members_as_percent_of_their_mean_size": 20.5}, "optB88-vdW against rev-vdW-DF2": {"on_each_member's_sign": {"agree": 4, "disagree": 0}, "on_each_pair's_order": {"agree": 6, "disagree": 0}, "mean_difference": 0.0025, "mean_absolute_difference_as_percent_of_the_mean_size": 2.1, "mean_absolute_difference_in_changes_between_members_as_percent_of_their_mean_size": 9.8}, "RPBE against rev-vdW-DF2": {"on_each_member's_sign": {"agree": 4, "disagree": 0}, "on_each_pair's_order": {"agree": 5, "disagree": 0, "too_close_to_tell": 1}, "mean_difference": -0.0175, "mean_absolute_difference_as_percent_of_the_mean_size": 8.8, "mean_absolute_difference_in_changes_between_members_as_percent_of_their_mean_size": 43.2}}}]}